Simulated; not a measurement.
{"formula": "Fe2As", "space_group": "P4/nmm", "property": "phonon spectrum", "method": {"name": "harmonic phonons by finite displacements in r²SCAN", "program": "The DFT code for the forces and phonopy 4.13 for the interpolation, with our own scripts for the force constants and sums", "known_error": "In our tests on crystals that r²SCAN makes magnetic metals, the highest optical frequency at Γ, without any longitudinal shift, was typically 4% from the measured one and at worst 19% (12 crystals), but it gave a stable ferromagnet (hcp Co) a large imaginary mode in two programs."}, "notes": ["The force constants are from frozen waves at 7 distinct wavevectors, on a superlattice that is at least 10 Å across.", "The electrons are smeared by 0.15 eV, which weakens any anomaly that comes from the Fermi surface.", "The sums over the modes are given whether or not the crystal survives to each temperature, and leave out anharmonicity, thermal expansion, the electrons' part and the spins' part.", "The k-points can move a metal's low modes far: in our tests a denser mesh raised one by half in one metal, and made a large imaginary one real in another.", "An instability that the Fermi surface causes between the calculated wavevectors could be missed, as could a weak one to a uniform strain.", "The Debye temperature is that of a Debye spectrum with the same mean frequency, and can lie far from the usual one, which rests on the sound waves.", "The dispersion's lines are in the reciprocal axes of the conventional cell, and run from Γ up to the wave that doubles the primitive cell. A point with * is interpolated, which is least sure for the lowest branches, and can make a real mode imaginary.", "The remaining notes are on the crystal's structure and ground state.", "r²SCAN puts the magnetic metals Cr, Fe and Co too low in energy beside many of their compounds, so one that has been made can seem unstable, most of all where that element is among its competing phases.", "r²SCAN can give a metal moments that are too large, or that the real one lacks, and can choose the wrong order."], "caution": "The crystal's structure or ground state is in some doubt; see the notes after the results.", "values": {"has_imaginary_modes": false, "highest_frequency_cm-1": 305, "optical_frequencies_at_gamma_cm-1": [109, 109, 151, 151, 152, 167, 167, 204, 212, 212, 214, 223, 272, 272, 283], "frequencies_at_zone_boundary_cm-1": {"Z": [40, 40, 97, 97, 131, 143, 147, 147, 148, 166, 166, 199, 211, 211, 227, 272, 272, 303], "A": [84, 84, 114, 114, 123, 123, 137, 137, 176, 176, 184, 184, 218, 218, 244, 244, 299, 299], "R": [94, 94, 94, 94, 122, 122, 138, 138, 160, 160, 197, 197, 235, 235, 243, 243, 260, 260], "X": [97, 97, 98, 98, 139, 139, 148, 148, 157, 157, 167, 167, 235, 235, 245, 245, 262, 262], "M": [99, 99, 117, 117, 135, 135, 150, 150, 175, 175, 188, 188, 189, 189, 242, 242, 305, 305]}, "dispersion_cm-1": {"(ζ, 0, 0)": {"ζ = 0": [0, 0, 0, 109, 109, 151, 151, 152, 167, 167, 204, 212, 212, 214, 223, 272, 272, 283], "ζ = 1/8*": [21, 28, 43, 112, 116, 148, 151, 151, 163, 165, 195, 209, 211, 214, 237, 269, 271, 280], "ζ = 1/4*": [45, 53, 86, 118, 132, 138, 140, 150, 159, 161, 177, 203, 218, 220, 250, 260, 266, 272], "ζ = 3/8*": [71, 76, 116, 119, 127, 132, 145, 149, 152, 157, 167, 188, 225, 233, 248, 257, 258, 265], "ζ = 1/2": [97, 97, 98, 98, 139, 139, 148, 148, 157, 157, 167, 167, 235, 235, 245, 245, 262, 262]}, "(ζ, ζ, 0)": {"ζ = 0": [0, 0, 0, 109, 109, 151, 151, 152, 167, 167, 204, 212, 212, 214, 223, 272, 272, 283], "ζ = 1/8*": [29, 31, 66, 116, 121, 145, 150, 151, 159, 163, 191, 208, 209, 215, 246, 258, 274, 280], "ζ = 1/4*": [61, 62, 124, 124, 126, 140, 148, 148, 149, 153, 183, 199, 201, 229, 232, 258, 271, 291], "ζ = 3/8*": [90, 91, 113, 120, 131, 136, 151, 157, 157, 171, 186, 188, 191, 209, 239, 245, 294, 301], "ζ = 1/2": [99, 99, 117, 117, 135, 135, 150, 150, 175, 175, 188, 188, 189, 189, 242, 242, 305, 305]}, "(0, 0, ζ)": {"ζ = 0": [0, 0, 0, 109, 109, 151, 151, 152, 167, 167, 204, 212, 212, 214, 223, 272, 272, 283], "ζ = 1/8*": [14, 14, 39, 107, 107, 149, 151, 151, 167, 167, 203, 212, 212, 214, 217, 272, 272, 287], "ζ = 1/4*": [27, 27, 76, 103, 103, 143, 149, 149, 166, 166, 196, 201, 212, 212, 222, 272, 272, 295], "ζ = 3/8*": [36, 36, 99, 99, 111, 138, 148, 148, 166, 166, 172, 199, 211, 211, 226, 272, 272, 301], "ζ = 1/2": [40, 40, 97, 97, 131, 143, 147, 147, 148, 166, 166, 199, 211, 211, 227, 272, 272, 303]}}, "density_of_states": {"bin_width_cm-1": 20, "percent_of_modes": [0, 1, 2, 3, 6, 10, 14, 16, 6, 6, 10, 7, 8, 7, 5, 0]}, "mean_frequency_cm-1": 172, "mean_frequency_by_element_cm-1": {"Fe": 177, "As": 161}, "debye_temperature_of_the_mean_frequency_K": 330, "widest_gap_cm-1": 0, "zero_point_energy_meV_per_atom": 32.0, "vibrational_free_energy_meV_per_atom": {"50 K": 32, "100 K": 28, "200 K": 10, "298 K": -18, "600 K": -149, "1000 K": -381}, "vibrational_entropy_J_per_K_mol_atoms": {"50 K": 2.7, "100 K": 10.2, "200 K": 23.4, "298 K": 32.4, "600 K": 49.3, "1000 K": 61.9}, "isochoric_heat_capacity_J_per_K_mol_atoms": {"50 K": 6.4, "100 K": 15.4, "200 K": 21.7, "298 K": 23.4, "600 K": 24.5, "1000 K": 24.8}, "isochoric_specific_heat_at_298_K_J_per_g_K": 0.376, "mean_on_site_force_constant_N_per_m": {"Fe": 118, "As": 129}, "rms_displacement_along_one_axis_at_298_K_Å": {"Fe": 0.093, "As": 0.084}, "rms_displacement_along_one_axis_at_0_K_Å": {"Fe": 0.046, "As": 0.041}, "rms_displacement_by_axis_at_298_K_Å": {"Fe": {"c": 0.087, "perpendicular to c": 0.095}, "As": {"c": 0.081, "perpendicular to c": 0.086}}}, "measured": ["Measured: Debye temperature 296 K (polycrystal, calorimetric, low-temperature specific heat)."], "structure": {"origin_choice": 2, "cell": {"a": 3.83, "c": 5.72}, "sites": [["Fe", "2a", 0.75, 0.25, 0], ["Fe", "2c", 0.25, 0.25, 0.2793], ["As", "2c", 0.25, 0.25, 0.7186]], "relaxed_in": "r²SCAN", "starting_structure": "a measured one from the Crystallography Open Database"}, "ground_state": {"method": "r²SCAN", "program": "dft", "energy_above_hull_meV_per_atom": 42, "magnetic_order": "antiferromagnetic"}, "notes_on_the_results": {"notes": ["The zone's boundary is listed only where a wave doubles the cell. The softest mode there has 64% of its kinetic energy on Fe and 36% on As, and moves the atoms mostly perpendicular to c. Fe moves furthest.", "The spectrum has no gap wider than 6 cm⁻¹.", "The forces are those of its calculated antiferromagnetic order at 0 K.", "The remaining notes are on the crystal's structure and ground state.", "Its volume ends 7% larger than in the measured structure from which it began, which is beyond the usual error.", "Learned potentials relaxed some other structures of this formula and put them higher, and DFT didn't calculate them, so one may still be lower."]}, "run_times": {"this_property": ["r²SCAN single point, 26 runs (spin-polarised): from 22 s (12 atoms, 600 k-points) to 5.7 min (24 atoms, 300 k-points) on 16 vCPUs, summing to 68 min.", "phonopy, phonon spectrum and thermal properties from given force constants (6 atoms): 1 s on 4 vCPUs (AMD EPYC).", "phonopy, phonon density of states from given force constants (6 atoms): 1 s on 4 vCPUs (AMD EPYC).", "phonopy, phonon dispersion from given force constants (6 atoms): 1 s on 4 vCPUs (AMD EPYC).", "Together these used 18 vCPU-hours."]}}